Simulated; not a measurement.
{"material": "amorphous SiO₂/largely crystalline HfO₂ with an oxide layer of 50% Sr and 50% Zr, at 10.9×10¹⁴ cations/cm²", "family": "thinner and thicker dipole layers between amorphous silica and largely crystalline hafnia", "design": {"dopant": "Zr", "codopant": "Sr", "share": 50, "cations": 12}, "added_cations_1e14_per_cm2": {"Sr": 5.44, "Zr": 5.44}, "method": "Learned potentials made this structure. NEP89 quenched the two films, and PET-MAD relaxed them, and then, with every mass set to 25 u, melted the middle of the stack at 5000 K, held it at 3200 K for 4.5 ps, cooled it to 1400 K in 9 ps and then to 100 K, and relaxed it. r²SCAN at 500 eV (PAW, Γ point, dipole correction) then relaxed it for up to 12 steps, towards 0.12 eV/Å. Atoms tagged 0 stayed where the potentials put them, and those tagged 2 moved as one body. The undoped stacks' and crystalline oxides' values were calculated beforehand in the DFT code, with the same PAW files. A threshold shift is the vacuum step of a blank, which is the same stack with a layer of HfO₂, less this stack's. The blank's layer has as many cations as this one. What HSE06 adds to the blank is taken from a blank with eight. No cell was tested for whether bonds still join the silica to the hafnia.", "check_against_measurements": "At this dose the method failed its check. With La, Al and Y, mean shifts from the blank were 0.37 V off, where predicting no shift gives 0.29, though the three came out in the measured order. From the stack with no layer, which wasn't the check's zero, they were 0.20 V off. The measured values were interpolated or scaled from other doses, and the other elements and quantities are unchecked at this one. Measured with Sr alone, in other stacks: the most negative of five caps of unknown dose (Kirsch et al., Applied Physics Letters, 2008), whose shifts were 0.25 to 0.6 V in size (Sivasubramani et al., VLSI Symposium 2007). No measured shift was compared for Zr.", "limits": "There is no silicon channel, gate metal or fixed charge, and the layer was put at the interface by hand. The potentials have no explicit long-range electrostatics. PET-MAD's energies favour large dipoles more than r²SCAN's do, so it probably exaggerates differences between layers. The slab's free faces can set its gap. The melt's height is fixed by an assumed volume for each oxide, which the added thickness mostly repeats.", "note": "This is one small glass. Its step scatters from glass to glass by 0.6 to 1.2 V, depending on the layer, so only the mean of many is a prediction. A state's shares are as the DFT code divides it among the atoms, and another division would give other shares.", "zero_of_the_shifts": "The blank only adds HfO₂ to HfO₂, which should shift nothing, yet its vacuum step lies 0.41 ± 0.05 V from that of the stack with no layer, for an unknown cause. So the zero of these shifts is unsure by about that much, and those from the blank were mostly more negative than the measured ones.", "threshold_shift_of_all_cells_V": {"mean": -0.906, "standard_error": 0.074, "cells": 127, "mean_from_the_stack_with_no_layer": -0.501}, "r2SCAN": {"vacuum_step_hafnia_less_silica_eV": -0.669, "slab_gap_eV": 4.171, "highest_filled_state_shares": {"Si": 0.05, "O": 0.95, "Hf": 0.0, "Zr": 0.0, "Sr": 0.0}, "lowest_empty_state_shares": {"Si": 0.0, "O": 0.36, "Hf": 0.23, "Zr": 0.41, "Sr": 0.0}, "threshold_shift_V": -1.174, "largest_force_left_eV_per_angstrom": 0.06, "dopants": {"Sr": {"effective_coordination_number": 5.31, "oxygen_bond_angstrom": 2.536, "share_of_its_oxygens_on_Si": 0.65, "share_of_its_oxygens_on_Hf": 0.38}, "Zr": {"effective_coordination_number": 5.45, "oxygen_bond_angstrom": 2.094, "share_of_its_oxygens_on_Si": 0.41, "share_of_its_oxygens_on_Hf": 0.56}}, "Si_O_Si_bridges": 37, "oxygens_on_one_Si": 23, "O_O_bonds": 0}, "structure_from_the_learned_potentials": {"cell_angstrom": [10.5, 10.5, 31.0], "elements": "Si O O O O Si O Si O O O O O O O O Si O O O O Si Si O Si Si Si Si O O O O O O O O O Si O O O Si Si O O O Si O Si Si Si Si O O Si O O O O O O O Si Si O O Si Si O Si O O Hf O O O Hf O O Hf O Hf Hf Hf O O O Hf Hf Hf O O O O O O O O O O O Hf O Hf Hf O O O Hf Hf O Hf O Hf O O O O O Hf Hf O O O O O Hf O O O O Hf Hf O Hf O O O O O O O Hf Hf O Zr Sr O Sr O O Sr O O O O Sr O O O Zr Zr Zr Sr O Sr O O O O O Zr O Zr", "tags": "111110011001101000000000011101110111111111001001100110110110101100000001212111111121211212121212122122221121111111212222212221112212211122221222111111111111111111111111111111", "positions_angstrom": [[2.388, 9.535, 11.193], [3.56, 2.185, 13.063], [6.804, 10.016, 15.961], [2.954, 9.704, 12.745], [3.945, 10.355, 10.55], [8.188, 0.898, 7.014], [1.486, 5.811, 5.365], [4.388, 9.598, 13.438], [4.841, 6.421, 16.232], [5.612, 6.841, 7.362], [10.018, 4.666, 8.625], [8.183, 2.763, 10.65], [1.769, 6.48, 12.298], [2.063, 1.444, 7.985], [8.817, 8.978, 10.589], [3.98, 1.221, 6.037], [5.26, 0.381, 6.607], [0.76, 6.857, 7.681], [5.217, 0.581, 8.208], [10.128, 4.132, 6.118], [8.543, 2.496, 7.341], [6.962, 6.324, 8.16], [1.515, 7.2, 6.274], [6.756, 0.891, 6.202], [4.861, 9.972, 9.316], [2.634, 6.507, 10.952], [9.669, 2.067, 10.912], [6.837, 9.685, 17.535], [9.312, 0.175, 6.04], [4.314, 9.681, 15.068], [5.869, 2.66, 11.848], [4.038, 5.759, 11.08], [3.102, 7.544, 6.488], [2.791, 8.059, 10.609], [5.211, 8.167, 13.333], [0.787, 9.064, 11.789], [6.297, 9.377, 9.93], [0.624, 3.703, 18.121], [1.622, 0.093, 10.203], [10.304, 1.669, 9.452], [6.41, 5.525, 9.431], [8.674, 3.058, 16.647], [1.259, 4.335, 6.079], [4.125, 8.691, 8.623], [1.712, 5.684, 9.875], [7.865, 5.227, 7.295], [2.407, 1.551, 6.355], [10.194, 6.144, 13.893], [1.321, 6.076, 13.737], [0.943, 5.465, 8.502], [9.067, 4.085, 7.374], [7.804, 9.157, 9.334], [2.068, 6.837, 14.936], [0.387, 9.993, 7.904], [9.772, 9.525, 11.848], [9.14, 9.013, 13.279], [1.448, 0.438, 5.659], [9.512, 0.662, 11.793], [5.794, 2.226, 14.513], [7.754, 7.709, 8.593], [0.471, 2.177, 14.535], [8.077, 10.421, 8.359], [7.396, 3.358, 11.978], [5.147, 1.842, 13.104], [0.643, 8.482, 5.722], [5.111, 9.277, 6.283], [0.287, 9.986, 6.281], [4.492, 8.036, 7.166], [2.027, 2.975, 5.621], [0.948, 0.635, 8.906], [1.867, 4.512, 7.582], [8.988, 7.874, 19.943], [8.486, 9.698, 24.096], [6.304, 7.924, 19.971], [4.606, 9.691, 25.582], [6.031, 5.981, 21.578], [10.034, 1.041, 21.532], [5.979, 9.971, 21.414], [8.774, 2.662, 22.022], [10.25, 7.852, 21.547], [3.49, 2.738, 22.028], [4.909, 8.005, 21.544], [0.652, 0.936, 25.193], [2.478, 2.711, 14.619], [7.371, 0.949, 23.813], [3.676, 7.93, 19.894], [2.499, 1.245, 15.96], [5.903, 0.944, 25.207], [2.824, 5.557, 16.264], [3.244, 6.182, 24.102], [3.464, 9.575, 21.922], [1.797, 9.684, 25.621], [8.863, 0.704, 19.953], [4.606, 6.186, 25.584], [3.448, 6.258, 21.932], [1.798, 6.181, 25.621], [10.159, 9.46, 16.054], [7.051, 6.198, 25.635], [1.801, 2.683, 25.62], [0.797, 6.061, 21.585], [4.656, 4.442, 23.619], [0.654, 7.935, 25.198], [4.652, 0.939, 23.621], [0.653, 4.434, 25.196], [0.696, 0.78, 16.717], [0.704, 2.563, 21.231], [4.609, 2.694, 25.576], [7.177, 4.899, 12.308], [10.192, 4.246, 21.482], [7.625, 9.641, 20.248], [7.097, 2.958, 16.983], [2.317, 9.584, 20.003], [8.775, 6.4, 22.044], [4.732, 4.353, 21.486], [9.899, 0.948, 23.609], [1.005, 4.588, 19.449], [9.903, 7.943, 23.614], [4.656, 7.934, 23.624], [9.856, 9.698, 25.567], [5.903, 4.444, 25.209], [8.489, 6.198, 24.102], [4.039, 5.069, 19.75], [7.374, 7.946, 23.816], [7.052, 2.695, 25.629], [7.049, 9.695, 25.626], [1.041, 7.774, 19.687], [2.275, 6.116, 20.1], [8.743, 9.552, 21.973], [2.125, 0.934, 23.805], [9.857, 6.192, 25.575], [5.72, 2.676, 20.872], [8.487, 2.698, 24.098], [3.242, 9.685, 24.104], [0.954, 2.124, 18.164], [4.574, 1.066, 21.404], [8.246, 9.16, 18.093], [9.901, 4.446, 23.613], [2.13, 7.933, 23.812], [7.374, 4.451, 23.818], [2.126, 4.434, 23.807], [0.771, 9.813, 21.274], [9.859, 2.694, 25.569], [5.905, 7.941, 25.211], [3.242, 2.686, 24.098], [1.362, 4.319, 16.807], [10.187, 8.419, 18.069], [6.204, 6.929, 11.427], [7.499, 7.334, 15.102], [8.23, 0.615, 14.342], [3.8, 3.898, 15.621], [1.577, 4.47, 13.946], [6.39, 4.526, 15.156], [10.491, 3.141, 11.795], [6.427, 0.296, 18.625], [5.659, 8.509, 17.503], [1.192, 9.905, 18.203], [7.566, 2.667, 19.402], [8.754, 4.599, 20.184], [5.437, 0.247, 12.904], [10.002, 6.983, 16.827], [4.982, 6.752, 18.447], [9.428, 7.752, 15.015], [7.614, 6.216, 20.313], [4.74, 3.898, 9.907], [8.238, 2.723, 13.212], [4.918, 1.383, 16.67], [2.891, 6.43, 18.014], [9.494, 3.735, 17.888], [3.527, 0.625, 19.775], [9.28, 1.555, 16.448], [8.86, 4.046, 15.373], [10.025, 3.703, 13.709], [6.534, 5.603, 18.649], [5.66, 8.135, 15.403]]}, "structure_after_r2SCAN": {"cell_angstrom": [10.5, 10.5, 31.0], "elements": "Si O O O O Si O Si O O O O O O O O Si O O O O Si Si O Si Si Si Si O O O O O O O O O Si O O O Si Si O O O Si O Si Si Si Si O O Si O O O O O O O Si Si O O Si Si O Si O O Hf O O O Hf O O Hf O Hf Hf Hf O O O Hf Hf Hf O O O O O O O O O O O Hf O Hf Hf O O O Hf Hf O Hf O Hf O O O O O Hf Hf O O O O O Hf O O O O Hf Hf O Hf O O O O O O O Hf Hf O Zr Sr O Sr O O Sr O O O O Sr O O O Zr Zr Zr Sr O Sr O O O O O Zr O Zr", "tags": "111110011001101000000000011101110111111111001001100110110110101100000001212111111121211212121212122122221121111111212222212221112212211122221222111111111111111111111111111111", "positions_angstrom": [[2.361, 9.526, 11.181], [3.566, 2.043, 13.103], [6.77, 9.949, 16.01], [2.945, 9.574, 12.738], [3.94, 10.321, 10.559], [8.188, 0.898, 7.014], [1.486, 5.811, 5.365], [4.346, 9.438, 13.483], [4.866, 6.325, 16.3], [5.612, 6.841, 7.362], [10.018, 4.666, 8.625], [8.155, 2.751, 10.634], [1.82, 6.505, 12.338], [2.063, 1.444, 7.985], [8.797, 8.974, 10.599], [3.98, 1.221, 6.037], [5.26, 0.381, 6.607], [0.76, 6.857, 7.681], [5.217, 0.581, 8.208], [10.128, 4.132, 6.118], [8.543, 2.496, 7.341], [6.962, 6.324, 8.16], [1.515, 7.2, 6.274], [6.756, 0.891, 6.202], [4.861, 9.972, 9.316], [2.6, 6.528, 10.935], [9.646, 2.063, 10.893], [6.793, 9.642, 17.592], [9.312, 0.175, 6.04], [4.272, 9.564, 15.107], [5.874, 2.421, 11.824], [4.032, 5.834, 11.039], [3.102, 7.544, 6.488], [2.654, 8.064, 10.51], [5.153, 8.0, 13.404], [0.753, 9.112, 11.791], [6.294, 9.379, 9.927], [0.594, 3.695, 18.148], [1.627, 0.14, 10.22], [10.288, 1.665, 9.438], [6.429, 5.539, 9.44], [8.67, 3.055, 16.649], [1.259, 4.335, 6.079], [4.125, 8.691, 8.623], [1.668, 5.662, 9.902], [7.865, 5.227, 7.295], [2.407, 1.551, 6.355], [10.227, 6.126, 13.906], [1.357, 6.046, 13.758], [0.943, 5.465, 8.502], [9.067, 4.085, 7.374], [7.8, 9.157, 9.333], [2.095, 6.775, 14.985], [0.387, 9.993, 7.904], [9.733, 9.539, 11.861], [9.116, 9.025, 13.296], [1.448, 0.438, 5.659], [9.463, 0.674, 11.784], [5.835, 2.082, 14.483], [7.754, 7.709, 8.593], [0.458, 2.165, 14.49], [8.077, 10.421, 8.359], [7.325, 3.255, 11.968], [5.143, 1.659, 13.103], [0.643, 8.482, 5.722], [5.111, 9.277, 6.283], [0.287, 9.986, 6.281], [4.492, 8.036, 7.166], [2.027, 2.975, 5.621], [0.948, 0.635, 8.906], [1.867, 4.512, 7.582], [8.944, 7.832, 20.017], [8.439, 9.659, 24.181], [6.256, 7.864, 20.073], [4.559, 9.652, 25.667], [5.994, 5.925, 21.684], [9.96, 1.014, 21.613], [5.912, 9.939, 21.472], [8.725, 2.634, 22.108], [10.205, 7.808, 21.626], [3.443, 2.703, 22.108], [4.84, 7.956, 21.622], [0.605, 0.898, 25.278], [2.46, 2.638, 14.621], [7.324, 0.91, 23.898], [3.627, 7.886, 19.956], [2.461, 1.201, 15.99], [5.856, 0.905, 25.291], [2.852, 5.486, 16.303], [3.196, 6.143, 24.187], [3.398, 9.526, 21.998], [1.75, 9.645, 25.705], [8.767, 0.69, 20.042], [4.559, 6.147, 25.668], [3.401, 6.223, 22.007], [1.751, 6.142, 25.705], [10.117, 9.43, 16.1], [7.004, 6.159, 25.719], [1.754, 2.644, 25.704], [0.754, 6.022, 21.646], [4.609, 4.402, 23.703], [0.607, 7.896, 25.282], [4.605, 0.9, 23.706], [0.606, 4.395, 25.281], [0.681, 0.736, 16.795], [0.634, 2.524, 21.281], [4.562, 2.654, 25.66], [6.895, 4.768, 12.246], [10.133, 4.209, 21.566], [7.566, 9.604, 20.333], [7.086, 2.936, 16.954], [2.268, 9.541, 20.097], [8.738, 6.351, 22.123], [4.691, 4.309, 21.573], [9.852, 0.91, 23.694], [0.97, 4.565, 19.48], [9.856, 7.904, 23.698], [4.609, 7.895, 23.709], [9.809, 9.659, 25.652], [5.856, 4.405, 25.293], [8.442, 6.158, 24.186], [4.0, 5.022, 19.832], [7.327, 7.907, 23.901], [7.005, 2.656, 25.713], [7.002, 9.656, 25.71], [1.0, 7.734, 19.748], [2.231, 6.071, 20.154], [8.676, 9.508, 22.048], [2.078, 0.895, 23.89], [9.81, 6.153, 25.66], [5.678, 2.638, 20.955], [8.44, 2.659, 24.182], [3.195, 9.646, 24.188], [0.924, 2.115, 18.194], [4.517, 1.038, 21.481], [8.203, 9.138, 18.171], [9.854, 4.407, 23.697], [2.082, 7.894, 23.897], [7.326, 4.412, 23.902], [2.078, 4.395, 23.892], [0.701, 9.773, 21.345], [9.812, 2.655, 25.654], [5.858, 7.902, 25.296], [3.194, 2.647, 24.183], [1.344, 4.301, 16.833], [10.135, 8.366, 18.136], [6.207, 6.941, 11.431], [7.508, 7.295, 15.098], [8.198, 0.616, 14.394], [3.793, 3.798, 15.636], [1.613, 4.434, 13.921], [6.37, 4.438, 15.06], [10.466, 3.142, 11.771], [6.346, 0.27, 18.643], [5.665, 8.422, 17.57], [1.112, 9.878, 18.289], [7.496, 2.665, 19.413], [8.714, 4.552, 20.252], [5.42, 0.061, 12.938], [9.962, 6.96, 16.853], [4.957, 6.676, 18.52], [9.429, 7.739, 15.039], [7.569, 6.171, 20.416], [4.802, 3.92, 10.004], [8.217, 2.753, 13.216], [4.914, 1.371, 16.67], [2.889, 6.352, 18.056], [9.464, 3.739, 17.902], [3.449, 0.595, 19.867], [9.294, 1.556, 16.465], [8.865, 4.022, 15.36], [10.043, 3.7, 13.697], [6.492, 5.516, 18.767], [5.66, 8.057, 15.468]]}, "run_times": ["melt and quench of 2 cells with the learned potential PET-MAD, 64 runs (174 atoms): 2,868 to 5,263 s each on 4 vCPUs (AMD EPYC, Intel Xeon).", "r²SCAN relaxation, 127 runs (174 atoms): 126 to 1,047 s each on 16 vCPUs (AMD EPYC, Intel Xeon).", "HSE06 single point, 4 runs (174 atoms): 421 to 773 s each on 16 vCPUs (AMD EPYC)."]}